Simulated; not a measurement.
{"formula": "Na2Cr3Cl8", "space_group": "C2/m", "property": "orbital make-up of the electronic states", "method": {"name": "r²SCAN+U+rVV10 (U = 1 eV on Cr), with Löwdin's projections of the states", "program": "our DFT code", "known_error": "In our tests on eleven compounds of Cr to Ni, VASP's U, which acts on other orbitals than our DFT code's, gave the d states 1 to 9 points more of the valence edge, in one made the lowest empty state another band's, and moved the d states' centre up by up to 0.4 eV and the anion's p down by up to 0.6 in the five where those were compared, while another choice of orbitals often changes a share by 10 to 60% of itself."}, "notes": ["Our DFT code projects the states on free atoms' orbitals, made orthogonal by Löwdin's method, and our own script averages over energy, so counts and shares are approximate.", "A shell's centre is the mean energy of the middle 80% of its filled states, over all its element's atoms, and its marks are the means around their 10% and 90% points. Its count includes its share of the bonds, so a formally empty shell has one too.", "Energies are from the valence-band top, and states are counted down to −17 eV. A shell may have gaps between its marks, so its centre is a mean and needn't be a level. Weight in a distant band can pull a mark far out, and the centre too.", "The U lowers the filled states of the shell that it acts on and raises the empty ones, so these figures depend on its size.", "The shares of the highest filled and the lowest empty state are means over any states that are degenerate with them. Those within 0.3 eV can differ, since a flatter band nearby can outweigh that state.", "The rest of the states lies in shells that aren't named, such as most elements' outer s, or in no orbital, as between the atoms. Most metals' empty p shells aren't projected on, so their neighbours' counts and shares take in part of that weight.", "The remaining notes are on the crystal's structure and ground state.", "In our tests on five chlorides and bromides, the gap in r²SCAN with a U was up to 1.5 eV too narrow.", "r²SCAN+U+rVV10 can choose the wrong magnetic order, or give one to a crystal that really has none."], "caution": "The crystal's structure or ground state is in some doubt; see the notes after the results.", "structure": {"cell": {"a": 13.322, "b": 7.032, "c": 6.72, "beta": 104.84}, "sites": [["Na", "4i", 0.2644, 0, 0.8429], ["Cr", "2a", 0, 0, 0], ["Cr", "4h", 0, 0.2533, 0.5], ["Cl", "4i", 0.112, 0, 0.4336], ["Cl", "4i", 0.3864, 0, 0.5585], ["Cl", "8j", 0.1081, 0.2379, 0.9095]], "relaxed_in": "r²SCAN+U+rVV10 (U = 1 eV on Cr)", "starting_structure": "a calculated one from the Alexandria database"}, "values": {"filled_shells": {"Cr 3d": {"electrons_per_atom": 4.6, "centre_eV": -1.92, "lower_mark_eV": -4.7, "upper_mark_eV": -0.2}, "Cl 3p": {"electrons_per_atom": 5.6, "centre_eV": -3.81, "lower_mark_eV": -5.2, "upper_mark_eV": -2.3}}, "shares_within_0.3_eV_of_the_valence_band_top_percent": {"Cr 3d": 71, "Cl 3p": 24, "the rest": 5}, "shares_within_0.3_eV_of_the_conduction_band_bottom_percent": {"Cr 3d": 72, "Cl 3p": 23, "the rest": 6}, "shares_of_the_highest_filled_state_percent": {"Cr 3d": 70, "Cl 3p": 27, "the rest": 3}, "shares_of_the_lowest_empty_state_percent": {"Cr 3d": 72, "Cl 3p": 22, "the rest": 6}}, "ground_state": {"method": "r²SCAN+U+rVV10", "program": "our DFT code", "energy_above_hull_meV_per_atom": 19, "magnetic_order": "antiferromagnetic"}, "notes_on_the_results": {"notes": ["The remaining notes are on the crystal's structure and ground state.", "The electrons with a U may settle in several states, and this is the lowest that a search found in this cell."]}, "run_times": {"this_property": ["Our DFT code, r²SCAN+U+rVV10 single point with density of states (26 atoms, 48 k-points, 360-point k-mesh for the density of states, spin-polarised): 3.6 min on 16 vCPUs (Intel Xeon)."]}}